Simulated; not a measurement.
{"material": "amorphous Ta₀.₉Sc₀.₁O₂.₀₆N₀.₂₃ on GaN", "family": "amorphous insulators on GaN and silicon carbide", "design": {"channel": "GaN", "host": "Ta", "guest": "Sc", "share": 0.1, "nitrogen": 0.1}, "what": "one periodic stack of amorphous Ta₀.₉Sc₀.₁O₂.₀₆N₀.₂₃ and GaN(0001), with two interfaces", "formula": "Ga120Sc3Ta29H18N128O74", "method": "Quenched from the melt with the learned potential PET-MAD, and partly relaxed in r²SCAN with the channel's inner planes held. The barriers use this stack's line-up, HSE06 edges for the channel, and dielectric-dependent PBE0 edges for the vibrating glass. The channel is two mirrored halves, whose backs are capped with hydrogen and face each other across a gap.", "check_against_measurements": {"summary": "Barriers for holes were compared with 18 photoemission values from three groups, mostly of simple oxides on GaN. A change of insulator within one group's values was 0.63 eV off, against 1.03 eV for predicting no change, but among the metal oxides alone it was hardly better than predicting no change. Barriers for electrons failed the same check (1.6 eV off, no better than no change), and oxynitrides, the interface's own dipole and the other properties are unchecked.", "properties": {"barrier for holes": {"bar": "missed, with an error in a change of 0.63 eV, where 0.5 was allowed and predicting no change gives 1.03", "least_change_taken_as_resolved": "0.65 eV"}}, "failed": {"barrier for electrons": "an error in a change of 1.63 eV, against a bar of 0.50 and 1.60 for predicting no change"}}, "known_limit": "Against 12 measured cases on GaN and SiC, ten of this method's conduction edges were within about 0.8 eV, as often high as low. MgO's was about 3 eV too low, and that of an oxide of Al and Ti 1.5 eV too high. So a change in the barrier for electrons between insulators was no better than predicting none.", "caveats": ["By our own rule, a cell is partly crystallised if its cations' strongest Bragg peak is over half a perfect crystal's. Glassy ones have 0.15 to 0.4 of it, and some lie between.", "The hybrid's gaps of these glasses can miss those of real films by about 2 eV either way. Silica's is 9.9 eV against a measured 8.9 (Afanas'ev and Stesmans, 2000), and MgO's barriers on GaN are 2.3 eV for holes and 0.1 for electrons, against a measured 1.2 and 2.8 (Supardan and colleagues, 2019)."], "against_photoemission": "This very pair wasn't compared. In the check's Ta₂O₅ on GaN, the insulator's conduction edge over the channel's valence edge is 0.78 eV above one group's measured value, and the barrier for holes is 0.44 eV above one group's measured value. Nitrogen moves the valence edge, and this design may miss by another amount.", "quench_ps": 13.8, "partly_crystallised": false, "strongest_bragg_peak_of_the_cations": 0.238, "barriers_ev": {"electrons": 1.201, "holes": 0.603}, "r2scan_gap_at_one_k_point_ev": 2.43, "largest_force_left_ev_angstrom": 0.116, "structure_from_learned_potential": {"lattice_angstrom": [[9.567, 5.524, 0.0], [-9.567, 5.524, 0.0], [0.0, 0.0, 46.81]], "sites_fractional": [["Ga", 0.9952, 0.5055, 0.6008], ["Ga", 0.1628, 0.8365, 0.5997], ["Ga", 0.001, 0.005, 0.598], ["Ga", 0.1671, 0.3422, 0.5999], ["Ga", 0.3309, 0.67, 0.5964], ["Ga", 0.3304, 0.1714, 0.5998], ["Ga", 0.4985, 0.5053, 0.6007], ["Ga", 0.6666, 0.8426, 0.6011], ["Ga", 0.4947, 0.005, 0.5967], ["Ga", 0.6642, 0.3344, 0.5998], ["Ga", 0.83, 0.6724, 0.5982], ["Ga", 0.8337, 0.1713, 0.5974], ["N", 0.163, 0.6693, 0.5858], ["N", 0.3267, 0.004, 0.5852], ["N", 0.1674, 0.1754, 0.5861], ["N", 0.3338, 0.5039, 0.585], ["N", 0.4985, 0.8388, 0.5852], ["N", 0.4986, 0.3382, 0.5868], ["N", 0.662, 0.6731, 0.5867], ["N", 0.8338, 0.0042, 0.5856], ["N", 0.6655, 0.1692, 0.5852], ["N", 0.8274, 0.5015, 0.5859], ["N", 0.9986, 0.8384, 0.5848], ["N", 0.0004, 0.3412, 0.5862], ["Ga", 0.1655, 0.6668, 0.544], ["Ga", 0.3315, 0.0002, 0.5437], ["Ga", 0.1673, 0.1683, 0.5441], ["Ga", 0.3337, 0.4999, 0.5437], ["Ga", 0.5006, 0.834, 0.5436], ["Ga", 0.5, 0.3343, 0.5445], ["Ga", 0.6655, 0.6674, 0.5445], ["Ga", 0.8331, 0.9998, 0.5439], ["Ga", 0.6667, 0.1674, 0.5435], ["Ga", 0.8326, 0.4998, 0.5442], ["Ga", 0.0001, 0.834, 0.5436], ["Ga", 0.001, 0.3353, 0.5442], ["N", 0.0, 0.5, 0.5302], ["N", 0.1667, 0.8333, 0.5302], ["N", 0.0, 0.0, 0.5302], ["N", 0.1667, 0.3333, 0.5302], ["N", 0.3333, 0.6667, 0.5302], ["N", 0.3333, 0.1667, 0.5302], ["N", 0.5, 0.5, 0.5302], ["N", 0.6667, 0.8333, 0.5302], ["N", 0.5, 0.0, 0.5302], ["N", 0.6667, 0.3333, 0.5302], ["N", 0.8333, 0.6667, 0.5302], ["N", 0.8333, 0.1667, 0.5302], ["Ga", 0.0, 0.5, 0.4884], ["Ga", 0.1667, 0.8333, 0.4884], ["Ga", 0.0, 0.0, 0.4884], ["Ga", 0.1667, 0.3333, 0.4884], ["Ga", 0.3333, 0.6667, 0.4884], ["Ga", 0.3333, 0.1667, 0.4884], ["Ga", 0.5, 0.5, 0.4884], ["Ga", 0.6667, 0.8333, 0.4884], ["Ga", 0.5, 0.0, 0.4884], ["Ga", 0.6667, 0.3333, 0.4884], ["Ga", 0.8333, 0.6667, 0.4884], ["Ga", 0.8333, 0.1667, 0.4884], ["N", 0.1667, 0.6667, 0.4748], ["N", 0.3333, 1.0, 0.4748], ["N", 0.1667, 0.1667, 0.4748], ["N", 0.3333, 0.5, 0.4748], ["N", 0.5, 0.8333, 0.4748], ["N", 0.5, 0.3333, 0.4748], ["N", 0.6667, 0.6667, 0.4748], ["N", 0.8333, 1.0, 0.4748], ["N", 0.6667, 0.1667, 0.4748], ["N", 0.8333, 0.5, 0.4748], ["N", 0.0, 0.8333, 0.4748], ["N", 1.0, 0.3333, 0.4748], ["Ga", 0.1667, 0.6667, 0.4329], ["Ga", 0.3333, 1.0, 0.4329], ["Ga", 0.1667, 0.1667, 0.4329], ["Ga", 0.3333, 0.5, 0.4329], ["Ga", 0.5, 0.8333, 0.4329], ["Ga", 0.5, 0.3333, 0.4329], ["Ga", 0.6667, 0.6667, 0.4329], ["Ga", 0.8333, 1.0, 0.4329], ["Ga", 0.6667, 0.1667, 0.4329], ["Ga", 0.8333, 0.5, 0.4329], ["Ga", 0.0, 0.8333, 0.4329], ["Ga", 1.0, 0.3333, 0.4329], ["N", 0.0, 0.5, 0.4193], ["N", 0.1667, 0.8333, 0.4193], ["N", 0.0, 0.0, 0.4193], ["N", 0.1667, 0.3333, 0.4193], ["N", 0.3333, 0.6667, 0.4193], ["N", 0.3333, 0.1667, 0.4193], ["N", 0.5, 0.5, 0.4193], ["N", 0.6667, 0.8333, 0.4193], ["N", 0.5, 0.0, 0.4193], ["N", 0.6667, 0.3333, 0.4193], ["N", 0.8333, 0.6667, 0.4193], ["N", 0.8333, 0.1667, 0.4193], ["Ga", 0.0, 0.5, 0.3775], ["Ga", 0.1667, 0.8333, 0.3775], ["Ga", 0.0, 0.0, 0.3775], ["Ga", 0.1667, 0.3333, 0.3775], ["Ga", 0.3333, 0.6667, 0.3775], ["Ga", 0.3333, 0.1667, 0.3775], ["Ga", 0.5, 0.5, 0.3775], ["Ga", 0.6667, 0.8333, 0.3775], ["Ga", 0.5, 0.0, 0.3775], ["Ga", 0.6667, 0.3333, 0.3775], ["Ga", 0.8333, 0.6667, 0.3775], ["Ga", 0.8333, 0.1667, 0.3775], ["N", 0.1667, 0.6667, 0.3638], ["N", 0.3333, 1.0, 0.3638], ["N", 0.1667, 0.1667, 0.3638], ["N", 0.3333, 0.5, 0.3638], ["N", 0.5, 0.8333, 0.3638], ["N", 0.5, 0.3333, 0.3638], ["N", 0.6667, 0.6667, 0.3638], ["N", 0.8333, 1.0, 0.3638], ["N", 0.6667, 0.1667, 0.3638], ["N", 0.8333, 0.5, 0.3638], ["N", 0.0, 0.8333, 0.3638], ["N", 1.0, 0.3333, 0.3638], ["H", 0.3333, 1.0, 0.342], ["H", 0.1667, 0.1667, 0.342], ["H", 0.3333, 0.5, 0.342], ["H", 0.5, 0.8333, 0.342], ["H", 0.6667, 0.6667, 0.342], ["H", 0.6667, 0.1667, 0.342], ["H", 0.8333, 0.5, 0.342], ["H", 0.0, 0.8333, 0.342], ["H", 1.0, 0.3333, 0.342], ["Ga", 0.9986, 0.4968, 0.0021], ["Ga", 0.1666, 0.8271, 0.002], ["Ga", 0.9971, 0.9958, 0.9993], ["Ga", 0.1635, 0.3284, 0.0029], ["Ga", 0.3362, 0.6637, 0.0005], ["Ga", 0.3289, 0.1555, 0.9988], ["Ga", 0.5032, 0.4994, 0.0001], ["Ga", 0.6688, 0.829, 0.9987], ["Ga", 0.4949, 0.9915, 0.9982], ["Ga", 0.6652, 0.3296, 0.0002], ["Ga", 0.8363, 0.6656, 0.0009], ["Ga", 0.8293, 0.1658, 0.9993], ["N", 0.1686, 0.6614, 0.015], ["N", 0.3335, 0.9943, 0.0143], ["N", 0.1653, 0.1605, 0.013], ["N", 0.3354, 0.4958, 0.0142], ["N", 0.5032, 0.8312, 0.013], ["N", 0.4949, 0.3264, 0.0125], ["N", 0.6694, 0.6662, 0.0142], ["N", 0.8315, 0.9995, 0.0128], ["N", 0.6593, 0.1603, 0.0128], ["N", 0.8312, 0.4952, 0.0146], ["N", 0.0016, 0.8332, 0.0142], ["N", 0.9943, 0.3283, 0.0149], ["Ga", 0.1673, 0.6661, 0.0561], ["Ga", 0.3342, 0.9996, 0.0555], ["Ga", 0.1667, 0.165, 0.0552], ["Ga", 0.3343, 0.5, 0.0557], ["Ga", 0.5009, 0.8337, 0.0549], ["Ga", 0.499, 0.3322, 0.0548], ["Ga", 0.6671, 0.6672, 0.0555], ["Ga", 0.8329, 0.0, 0.0548], ["Ga", 0.6654, 0.1655, 0.0549], ["Ga", 0.8329, 0.4994, 0.0558], ["Ga", 0.0002, 0.8336, 0.0556], ["Ga", 0.9984, 0.3324, 0.056], ["N", 0.0, 0.5, 0.0692], ["N", 0.1667, 0.8333, 0.0692], ["N", 0.0, 0.0, 0.0692], ["N", 0.1667, 0.3333, 0.0692], ["N", 0.3333, 0.6667, 0.0692], ["N", 0.3333, 0.1667, 0.0692], ["N", 0.5, 0.5, 0.0692], ["N", 0.6667, 0.8333, 0.0692], ["N", 0.5, 0.0, 0.0692], ["N", 0.6667, 0.3333, 0.0692], ["N", 0.8333, 0.6667, 0.0692], ["N", 0.8333, 0.1667, 0.0692], ["Ga", 0.0, 0.5, 0.111], ["Ga", 0.1667, 0.8333, 0.111], ["Ga", 0.0, 0.0, 0.111], ["Ga", 0.1667, 0.3333, 0.111], ["Ga", 0.3333, 0.6667, 0.111], ["Ga", 0.3333, 0.1667, 0.111], ["Ga", 0.5, 0.5, 0.111], ["Ga", 0.6667, 0.8333, 0.111], ["Ga", 0.5, 0.0, 0.111], ["Ga", 0.6667, 0.3333, 0.111], ["Ga", 0.8333, 0.6667, 0.111], ["Ga", 0.8333, 0.1667, 0.111], ["N", 0.1667, 0.6667, 0.1246], ["N", 0.3333, 1.0, 0.1246], ["N", 0.1667, 0.1667, 0.1246], ["N", 0.3333, 0.5, 0.1246], ["N", 0.5, 0.8333, 0.1246], ["N", 0.5, 0.3333, 0.1246], ["N", 0.6667, 0.6667, 0.1246], ["N", 0.8333, 1.0, 0.1246], ["N", 0.6667, 0.1667, 0.1246], ["N", 0.8333, 0.5, 0.1246], ["N", 0.0, 0.8333, 0.1246], ["N", 1.0, 0.3333, 0.1246], ["Ga", 0.1667, 0.6667, 0.1664], ["Ga", 0.3333, 1.0, 0.1664], ["Ga", 0.1667, 0.1667, 0.1664], ["Ga", 0.3333, 0.5, 0.1664], ["Ga", 0.5, 0.8333, 0.1664], ["Ga", 0.5, 0.3333, 0.1664], ["Ga", 0.6667, 0.6667, 0.1664], ["Ga", 0.8333, 1.0, 0.1664], ["Ga", 0.6667, 0.1667, 0.1664], ["Ga", 0.8333, 0.5, 0.1664], ["Ga", 0.0, 0.8333, 0.1664], ["Ga", 1.0, 0.3333, 0.1664], ["N", 0.0, 0.5, 0.1801], ["N", 0.1667, 0.8333, 0.1801], ["N", 0.0, 0.0, 0.1801], ["N", 0.1667, 0.3333, 0.1801], ["N", 0.3333, 0.6667, 0.1801], ["N", 0.3333, 0.1667, 0.1801], ["N", 0.5, 0.5, 0.1801], ["N", 0.6667, 0.8333, 0.1801], ["N", 0.5, 0.0, 0.1801], ["N", 0.6667, 0.3333, 0.1801], ["N", 0.8333, 0.6667, 0.1801], ["N", 0.8333, 0.1667, 0.1801], ["Ga", 0.0, 0.5, 0.2219], ["Ga", 0.1667, 0.8333, 0.2219], ["Ga", 0.0, 0.0, 0.2219], ["Ga", 0.1667, 0.3333, 0.2219], ["Ga", 0.3333, 0.6667, 0.2219], ["Ga", 0.3333, 0.1667, 0.2219], ["Ga", 0.5, 0.5, 0.2219], ["Ga", 0.6667, 0.8333, 0.2219], ["Ga", 0.5, 0.0, 0.2219], ["Ga", 0.6667, 0.3333, 0.2219], ["Ga", 0.8333, 0.6667, 0.2219], ["Ga", 0.8333, 0.1667, 0.2219], ["N", 0.1667, 0.6667, 0.2356], ["N", 0.3333, 1.0, 0.2356], ["N", 0.1667, 0.1667, 0.2356], ["N", 0.3333, 0.5, 0.2356], ["N", 0.5, 0.8333, 0.2356], ["N", 0.5, 0.3333, 0.2356], ["N", 0.6667, 0.6667, 0.2356], ["N", 0.8333, 1.0, 0.2356], ["N", 0.6667, 0.1667, 0.2356], ["N", 0.8333, 0.5, 0.2356], ["N", 0.0, 0.8333, 0.2356], ["N", 1.0, 0.3333, 0.2356], ["H", 0.3333, 1.0, 0.2574], ["H", 0.1667, 0.1667, 0.2574], ["H", 0.3333, 0.5, 0.2574], ["H", 0.5, 0.8333, 0.2574], ["H", 0.6667, 0.6667, 0.2574], ["H", 0.6667, 0.1667, 0.2574], ["H", 0.8333, 0.5, 0.2574], ["H", 0.0, 0.8333, 0.2574], ["H", 1.0, 0.3333, 0.2574], ["O", 0.0266, 0.039, 0.6371], ["N", 0.6825, 0.4931, 0.7458], ["O", 0.3292, 0.9127, 0.7536], ["O", 0.8408, 0.6925, 0.6367], ["O", 0.3557, 0.8084, 0.9099], ["N", 0.5351, 0.4052, 0.9079], ["Ta", 0.9771, 0.6827, 0.6586], ["Ta", 0.0061, 0.6631, 0.9384], ["O", 0.0834, 0.6475, 0.6908], ["Ta", 0.6374, 0.4818, 0.7059], ["O", 0.0988, 0.055, 0.7505], ["N", 0.8544, 0.6532, 0.9614], ["Ta", 0.8411, 0.9358, 0.93], ["O", 0.663, 0.7381, 0.7419], ["N", 0.3481, 0.6506, 0.96], ["N", 0.3945, 0.3066, 0.7521], ["O", 0.4586, 0.9523, 0.9581], ["Ta", 0.6847, 0.4996, 0.9406], ["O", 0.9324, 0.1272, 0.915], ["Ta", 0.7776, 0.1555, 0.9214], ["O", 0.4781, 0.5076, 0.6409], ["O", 0.3485, 0.6754, 0.6365], ["O", 0.8034, 0.5766, 0.6875], ["Sc", 0.0239, 0.9824, 0.7884], ["O", 0.4255, 0.1022, 0.9093], ["Ta", 0.1853, 0.4973, 0.9441], ["O", 0.1175, 0.8412, 0.9145], ["O", 0.6697, 0.8232, 0.9582], ["O", 0.4613, 0.0032, 0.6363], ["O", 0.2668, 0.299, 0.8709], ["Ta", 0.1613, 0.3185, 0.84], ["O", 0.9648, 0.2274, 0.8415], ["O", 0.3801, 0.0215, 0.6941], ["O", 0.6046, 0.6805, 0.8025], ["O", 0.26, 0.4452, 0.9141], ["O", 0.1284, 0.9651, 0.8577], ["O", 0.8553, 0.579, 0.9113], ["O", 0.2123, 0.4661, 0.6937], ["O", 0.8808, 0.8435, 0.9024], ["O", 0.5472, 0.8975, 0.7271], ["Ta", 0.5486, 0.7978, 0.83], ["Ta", 0.4946, 0.7015, 0.7236], ["O", 0.1337, 0.82, 0.6384], ["O", 0.6742, 0.7639, 0.8508], ["O", 0.3995, 0.7341, 0.8549], ["O", 0.4271, 0.171, 0.8569], ["O", 0.1357, 0.3368, 0.9649], ["Sc", 0.181, 0.5024, 0.7727], ["O", 0.9752, 0.5318, 0.6391], ["O", 0.3414, 0.9292, 0.8301], ["O", 0.8723, 0.0348, 0.7932], ["O", 0.8903, 0.3235, 0.6945], ["O", 0.3545, 0.6143, 0.7486], ["Ta", 0.3406, 0.5286, 0.6596], ["Ta", 0.4105, 0.4592, 0.8909], ["O", 0.5461, 0.2994, 0.6918], ["Ta", 0.2254, 0.6544, 0.8782], ["Ta", 0.2923, 0.8397, 0.7936], ["O", 0.112, 0.5777, 0.9144], ["Ta", 0.4797, 0.161, 0.66], ["O", 0.1323, 0.3274, 0.7475], ["O", 0.8002, 0.1818, 0.9609], ["O", 0.4382, 0.1926, 0.8012], ["O", 0.6227, 0.0715, 0.6816], ["O", 0.2221, 0.4231, 0.8074], ["O", 0.893, 0.0542, 0.6889], ["Ta", 0.2127, 0.2276, 0.7356], ["O", 0.1665, 0.1549, 0.8197], ["O", 0.6733, 0.3515, 0.9604], ["O", 0.8596, 0.6981, 0.8482], ["O", 0.1799, 0.9401, 0.7966], ["O", 0.4838, 0.5204, 0.8538], ["N", 0.1057, 0.7043, 0.8634], ["O", 0.8513, 0.1959, 0.6369], ["O", 0.8875, 0.7734, 0.7803], ["N", 0.6658, 0.9602, 0.9171], ["O", 0.6604, 0.4284, 0.8566], ["Ta", 0.0096, 0.7994, 0.8751], ["O", 0.1755, 0.4782, 0.862], ["O", 0.0212, 0.5167, 0.9622], ["O", 0.6328, 0.2876, 0.6386], ["O", 0.1651, 0.6558, 0.7944], ["O", 0.7754, 0.2439, 0.7955], ["Ta", 0.544, 0.3123, 0.7712], ["O", 0.197, 0.1814, 0.6949], ["Ta", 0.812, 0.1568, 0.6741], ["Ta", 0.0438, 0.031, 0.6754], ["O", 0.1648, 0.8058, 0.9628], ["O", 0.0509, 0.5144, 0.7436], ["O", 0.6622, 0.8868, 0.639], ["O", 0.0112, 0.8602, 0.6847], ["O", 0.5546, 0.5216, 0.9619], ["Ta", 0.7086, 0.6502, 0.7718], ["O", 0.3064, 0.0942, 0.9607], ["O", 0.3403, 0.1693, 0.6403], ["O", 0.5708, 0.1818, 0.747], ["O", 0.6491, 0.9934, 0.8351], ["N", 0.7203, 0.2559, 0.8969], ["Ta", 0.5698, 0.2753, 0.8841], ["O", 0.1929, 0.3884, 0.6389], ["O", 0.4288, 0.7151, 0.6861], ["O", 0.4553, 0.8189, 0.7957], ["O", 0.6475, 0.4846, 0.8], ["Sc", 0.5008, 0.8677, 0.6567], ["Ta", 0.6681, 0.5856, 0.8378], ["Ta", 0.0619, 0.4875, 0.7061], ["O", 0.5012, 0.6577, 0.9072], ["Ta", 0.496, 0.7902, 0.9309], ["O", 0.9631, 0.9772, 0.9603], ["Ta", 0.2899, 0.0734, 0.8294], ["Ta", 0.4672, 0.0129, 0.7275], ["O", 0.5075, 0.5494, 0.7011], ["Ta", 0.3159, 0.9692, 0.9354], ["Ta", 0.8116, 0.1308, 0.8156]]}, "structure_after_r2scan": {"lattice_angstrom": [[9.567, 5.524, 0.0], [-9.567, 5.524, 0.0], [0.0, 0.0, 46.81]], "sites_fractional": [["Ga", 0.9984, 0.5025, 0.5989], ["Ga", 0.166, 0.8334, 0.6001], ["Ga", 0.0048, 0.0034, 0.5987], ["Ga", 0.1682, 0.3418, 0.5993], ["Ga", 0.334, 0.6709, 0.5968], ["Ga", 0.3341, 0.1709, 0.6], ["Ga", 0.5009, 0.5044, 0.6003], ["Ga", 0.669, 0.8435, 0.6019], ["Ga", 0.498, 0.0048, 0.5974], ["Ga", 0.6686, 0.335, 0.5994], ["Ga", 0.8356, 0.6706, 0.5999], ["Ga", 0.8369, 0.1706, 0.598], ["N", 0.1664, 0.6681, 0.585], ["N", 0.3295, 0.003, 0.5855], ["N", 0.1702, 0.1747, 0.5864], ["N", 0.3367, 0.5044, 0.5849], ["N", 0.5021, 0.8393, 0.5853], ["N", 0.5016, 0.3381, 0.5865], ["N", 0.6676, 0.6737, 0.5879], ["N", 0.8374, 0.0032, 0.5861], ["N", 0.669, 0.1685, 0.5853], ["N", 0.8304, 0.5016, 0.5853], ["N", 0.0019, 0.8365, 0.5854], ["N", 0.0016, 0.3379, 0.5852], ["Ga", 0.1663, 0.6669, 0.5437], ["Ga", 0.3319, 0.9999, 0.544], ["Ga", 0.1675, 0.1681, 0.5443], ["Ga", 0.334, 0.5002, 0.5437], ["Ga", 0.501, 0.8342, 0.5438], ["Ga", 0.5003, 0.3342, 0.5445], ["Ga", 0.6669, 0.6679, 0.5451], ["Ga", 0.8335, 0.9997, 0.5442], ["Ga", 0.6672, 0.1672, 0.5437], ["Ga", 0.8327, 0.5002, 0.544], ["Ga", 0.0004, 0.8334, 0.5441], ["Ga", 0.0007, 0.3344, 0.5438], ["N", 0.0, 0.5, 0.5302], ["N", 0.1667, 0.8333, 0.5302], ["N", 0.0, 0.0, 0.5302], ["N", 0.1667, 0.3333, 0.5302], ["N", 0.3333, 0.6667, 0.5302], ["N", 0.3333, 0.1667, 0.5302], ["N", 0.5, 0.5, 0.5302], ["N", 0.6667, 0.8333, 0.5302], ["N", 0.5, 0.0, 0.5302], ["N", 0.6667, 0.3333, 0.5302], ["N", 0.8333, 0.6667, 0.5302], ["N", 0.8333, 0.1667, 0.5302], ["Ga", 0.0, 0.5, 0.4884], ["Ga", 0.1667, 0.8333, 0.4884], ["Ga", 0.0, 0.0, 0.4884], ["Ga", 0.1667, 0.3333, 0.4884], ["Ga", 0.3333, 0.6667, 0.4884], ["Ga", 0.3333, 0.1667, 0.4884], ["Ga", 0.5, 0.5, 0.4884], ["Ga", 0.6667, 0.8333, 0.4884], ["Ga", 0.5, 0.0, 0.4884], ["Ga", 0.6667, 0.3333, 0.4884], ["Ga", 0.8333, 0.6667, 0.4884], ["Ga", 0.8333, 0.1667, 0.4884], ["N", 0.1667, 0.6667, 0.4748], ["N", 0.3333, 1.0, 0.4748], ["N", 0.1667, 0.1667, 0.4748], ["N", 0.3333, 0.5, 0.4748], ["N", 0.5, 0.8333, 0.4748], ["N", 0.5, 0.3333, 0.4748], ["N", 0.6667, 0.6667, 0.4748], ["N", 0.8333, 1.0, 0.4748], ["N", 0.6667, 0.1667, 0.4748], ["N", 0.8333, 0.5, 0.4748], ["N", 0.0, 0.8333, 0.4748], ["N", 1.0, 0.3333, 0.4748], ["Ga", 0.1667, 0.6667, 0.4329], ["Ga", 0.3333, 1.0, 0.4329], ["Ga", 0.1667, 0.1667, 0.4329], ["Ga", 0.3333, 0.5, 0.4329], ["Ga", 0.5, 0.8333, 0.4329], ["Ga", 0.5, 0.3333, 0.4329], ["Ga", 0.6667, 0.6667, 0.4329], ["Ga", 0.8333, 1.0, 0.4329], ["Ga", 0.6667, 0.1667, 0.4329], ["Ga", 0.8333, 0.5, 0.4329], ["Ga", 0.0, 0.8333, 0.4329], ["Ga", 1.0, 0.3333, 0.4329], ["N", 0.0, 0.5, 0.4193], ["N", 0.1667, 0.8333, 0.4193], ["N", 0.0, 0.0, 0.4193], ["N", 0.1667, 0.3333, 0.4193], ["N", 0.3333, 0.6667, 0.4193], ["N", 0.3333, 0.1667, 0.4193], ["N", 0.5, 0.5, 0.4193], ["N", 0.6667, 0.8333, 0.4193], ["N", 0.5, 0.0, 0.4193], ["N", 0.6667, 0.3333, 0.4193], ["N", 0.8333, 0.6667, 0.4193], ["N", 0.8333, 0.1667, 0.4193], ["Ga", 0.0, 0.5, 0.3775], ["Ga", 0.1667, 0.8333, 0.3775], ["Ga", 0.0, 0.0, 0.3775], ["Ga", 0.1667, 0.3333, 0.3775], ["Ga", 0.3333, 0.6667, 0.3775], ["Ga", 0.3333, 0.1667, 0.3775], ["Ga", 0.5, 0.5, 0.3775], ["Ga", 0.6667, 0.8333, 0.3775], ["Ga", 0.5, 0.0, 0.3775], ["Ga", 0.6667, 0.3333, 0.3775], ["Ga", 0.8333, 0.6667, 0.3775], ["Ga", 0.8333, 0.1667, 0.3775], ["N", 0.1667, 0.6667, 0.3638], ["N", 0.3333, 1.0, 0.3638], ["N", 0.1667, 0.1667, 0.3638], ["N", 0.3333, 0.5, 0.3638], ["N", 0.5, 0.8333, 0.3638], ["N", 0.5, 0.3333, 0.3638], ["N", 0.6667, 0.6667, 0.3638], ["N", 0.8333, 1.0, 0.3638], ["N", 0.6667, 0.1667, 0.3638], ["N", 0.8333, 0.5, 0.3638], ["N", 0.0, 0.8333, 0.3638], ["N", 1.0, 0.3333, 0.3638], ["H", 0.3333, 1.0, 0.342], ["H", 0.1667, 0.1667, 0.342], ["H", 0.3333, 0.5, 0.342], ["H", 0.5, 0.8333, 0.342], ["H", 0.6667, 0.6667, 0.342], ["H", 0.6667, 0.1667, 0.342], ["H", 0.8333, 0.5, 0.342], ["H", 0.0, 0.8333, 0.342], ["H", 1.0, 0.3333, 0.342], ["Ga", 0.9999, 0.4963, 0.0005], ["Ga", 0.1677, 0.828, 0.0014], ["Ga", 0.9976, 0.9964, 0.9989], ["Ga", 0.1623, 0.3286, 0.0034], ["Ga", 0.3364, 0.6639, 0.0001], ["Ga", 0.3296, 0.1565, 0.999], ["Ga", 0.5008, 0.498, 0.0023], ["Ga", 0.6698, 0.8293, 0.9982], ["Ga", 0.4958, 0.9919, 0.9983], ["Ga", 0.6635, 0.3277, 0.0011], ["Ga", 0.8379, 0.6638, 0.998], ["Ga", 0.8298, 0.1667, 0.9999], ["N", 0.1683, 0.6614, 0.0144], ["N", 0.3339, 0.9942, 0.0141], ["N", 0.1652, 0.1606, 0.013], ["N", 0.334, 0.4963, 0.0147], ["N", 0.5041, 0.831, 0.0129], ["N", 0.4946, 0.3261, 0.0135], ["N", 0.6723, 0.6664, 0.0134], ["N", 0.8319, 0.9994, 0.0127], ["N", 0.6592, 0.1596, 0.0134], ["N", 0.8325, 0.4956, 0.0136], ["N", 0.0003, 0.831, 0.0131], ["N", 0.9936, 0.3295, 0.0152], ["Ga", 0.167, 0.6658, 0.0556], ["Ga", 0.3341, 0.9994, 0.0554], ["Ga", 0.1666, 0.165, 0.0552], ["Ga", 0.3337, 0.5003, 0.056], ["Ga", 0.5011, 0.8336, 0.0548], ["Ga", 0.4988, 0.3318, 0.0554], ["Ga", 0.6686, 0.6679, 0.0551], ["Ga", 0.8329, 0.9999, 0.0547], ["Ga", 0.6652, 0.1652, 0.0552], ["Ga", 0.8336, 0.5001, 0.0552], ["Ga", 0.9995, 0.8328, 0.055], ["Ga", 0.9982, 0.3331, 0.0561], ["N", 0.0, 0.5, 0.0692], ["N", 0.1667, 0.8333, 0.0692], ["N", 0.0, 0.0, 0.0692], ["N", 0.1667, 0.3333, 0.0692], ["N", 0.3333, 0.6667, 0.0692], ["N", 0.3333, 0.1667, 0.0692], ["N", 0.5, 0.5, 0.0692], ["N", 0.6667, 0.8333, 0.0692], ["N", 0.5, 0.0, 0.0692], ["N", 0.6667, 0.3333, 0.0692], ["N", 0.8333, 0.6667, 0.0692], ["N", 0.8333, 0.1667, 0.0692], ["Ga", 0.0, 0.5, 0.111], ["Ga", 0.1667, 0.8333, 0.111], ["Ga", 0.0, 0.0, 0.111], ["Ga", 0.1667, 0.3333, 0.111], ["Ga", 0.3333, 0.6667, 0.111], ["Ga", 0.3333, 0.1667, 0.111], ["Ga", 0.5, 0.5, 0.111], ["Ga", 0.6667, 0.8333, 0.111], ["Ga", 0.5, 0.0, 0.111], ["Ga", 0.6667, 0.3333, 0.111], ["Ga", 0.8333, 0.6667, 0.111], ["Ga", 0.8333, 0.1667, 0.111], ["N", 0.1667, 0.6667, 0.1246], ["N", 0.3333, 1.0, 0.1246], ["N", 0.1667, 0.1667, 0.1246], ["N", 0.3333, 0.5, 0.1246], ["N", 0.5, 0.8333, 0.1246], ["N", 0.5, 0.3333, 0.1246], ["N", 0.6667, 0.6667, 0.1246], ["N", 0.8333, 1.0, 0.1246], ["N", 0.6667, 0.1667, 0.1246], ["N", 0.8333, 0.5, 0.1246], ["N", 0.0, 0.8333, 0.1246], ["N", 1.0, 0.3333, 0.1246], ["Ga", 0.1667, 0.6667, 0.1664], ["Ga", 0.3333, 1.0, 0.1664], ["Ga", 0.1667, 0.1667, 0.1664], ["Ga", 0.3333, 0.5, 0.1664], ["Ga", 0.5, 0.8333, 0.1664], ["Ga", 0.5, 0.3333, 0.1664], ["Ga", 0.6667, 0.6667, 0.1664], ["Ga", 0.8333, 1.0, 0.1664], ["Ga", 0.6667, 0.1667, 0.1664], ["Ga", 0.8333, 0.5, 0.1664], ["Ga", 0.0, 0.8333, 0.1664], ["Ga", 1.0, 0.3333, 0.1664], ["N", 0.0, 0.5, 0.1801], ["N", 0.1667, 0.8333, 0.1801], ["N", 0.0, 0.0, 0.1801], ["N", 0.1667, 0.3333, 0.1801], ["N", 0.3333, 0.6667, 0.1801], ["N", 0.3333, 0.1667, 0.1801], ["N", 0.5, 0.5, 0.1801], ["N", 0.6667, 0.8333, 0.1801], ["N", 0.5, 0.0, 0.1801], ["N", 0.6667, 0.3333, 0.1801], ["N", 0.8333, 0.6667, 0.1801], ["N", 0.8333, 0.1667, 0.1801], ["Ga", 0.0, 0.5, 0.2219], ["Ga", 0.1667, 0.8333, 0.2219], ["Ga", 0.0, 0.0, 0.2219], ["Ga", 0.1667, 0.3333, 0.2219], ["Ga", 0.3333, 0.6667, 0.2219], ["Ga", 0.3333, 0.1667, 0.2219], ["Ga", 0.5, 0.5, 0.2219], ["Ga", 0.6667, 0.8333, 0.2219], ["Ga", 0.5, 0.0, 0.2219], ["Ga", 0.6667, 0.3333, 0.2219], ["Ga", 0.8333, 0.6667, 0.2219], ["Ga", 0.8333, 0.1667, 0.2219], ["N", 0.1667, 0.6667, 0.2356], ["N", 0.3333, 1.0, 0.2356], ["N", 0.1667, 0.1667, 0.2356], ["N", 0.3333, 0.5, 0.2356], ["N", 0.5, 0.8333, 0.2356], ["N", 0.5, 0.3333, 0.2356], ["N", 0.6667, 0.6667, 0.2356], ["N", 0.8333, 1.0, 0.2356], ["N", 0.6667, 0.1667, 0.2356], ["N", 0.8333, 0.5, 0.2356], ["N", 0.0, 0.8333, 0.2356], ["N", 1.0, 0.3333, 0.2356], ["H", 0.3333, 1.0, 0.2574], ["H", 0.1667, 0.1667, 0.2574], ["H", 0.3333, 0.5, 0.2574], ["H", 0.5, 0.8333, 0.2574], ["H", 0.6667, 0.6667, 0.2574], ["H", 0.6667, 0.1667, 0.2574], ["H", 0.8333, 0.5, 0.2574], ["H", 0.0, 0.8333, 0.2574], ["H", 1.0, 0.3333, 0.2574], ["O", 0.0389, 0.0176, 0.6376], ["N", 0.7133, 0.5085, 0.7471], ["O", 0.3592, 0.926, 0.7524], ["O", 0.8606, 0.6767, 0.6384], ["O", 0.372, 0.8359, 0.9096], ["N", 0.5512, 0.4298, 0.9067], ["Ta", 0.9976, 0.6604, 0.6594], ["Ta", 0.024, 0.6733, 0.9365], ["O", 0.1199, 0.5956, 0.6849], ["Ta", 0.6711, 0.4874, 0.707], ["O", 0.1339, 0.0972, 0.7488], ["N", 0.8498, 0.6427, 0.9567], ["Ta", 0.8525, 0.9476, 0.9286], ["O", 0.6873, 0.7589, 0.7456], ["N", 0.3522, 0.6535, 0.9597], ["N", 0.4195, 0.3318, 0.7471], ["O", 0.465, 0.9555, 0.958], ["Ta", 0.6627, 0.4901, 0.9429], ["O", 0.9405, 0.1421, 0.9158], ["Ta", 0.7844, 0.1666, 0.9223], ["O", 0.4768, 0.5057, 0.6405], ["O", 0.3537, 0.6813, 0.6365], ["O", 0.8409, 0.5588, 0.6895], ["Sc", 0.0591, 0.007, 0.7858], ["O", 0.4414, 0.1253, 0.9099], ["Ta", 0.1938, 0.4962, 0.9433], ["O", 0.1437, 0.8636, 0.9139], ["O", 0.671, 0.826, 0.9575], ["O", 0.4733, 0.0076, 0.6368], ["O", 0.2872, 0.2956, 0.8703], ["Ta", 0.1962, 0.336, 0.8385], ["O", 0.0037, 0.267, 0.8404], ["O", 0.3976, 0.0234, 0.6934], ["O", 0.6474, 0.7114, 0.8038], ["O", 0.2687, 0.4204, 0.9181], ["O", 0.1563, 0.9736, 0.8575], ["O", 0.924, 0.6337, 0.902], ["O", 0.2547, 0.433, 0.6956], ["O", 0.9002, 0.866, 0.901], ["O", 0.5708, 0.9072, 0.7249], ["Ta", 0.5844, 0.8235, 0.8298], ["Ta", 0.5247, 0.7139, 0.7232], ["O", 0.1504, 0.8032, 0.6387], ["O", 0.6872, 0.7703, 0.8538], ["O", 0.4323, 0.7681, 0.8536], ["O", 0.4627, 0.1825, 0.855], ["O", 0.1282, 0.3388, 0.966], ["Sc", 0.2049, 0.525, 0.7724], ["O", 0.9802, 0.5121, 0.6371], ["O", 0.3718, 0.9487, 0.829], ["O", 0.9101, 0.0613, 0.7927], ["O", 0.928, 0.2959, 0.6967], ["O", 0.3769, 0.6209, 0.7465], ["Ta", 0.3391, 0.525, 0.6585], ["Ta", 0.4085, 0.4668, 0.8894], ["O", 0.5572, 0.306, 0.6915], ["Ta", 0.2683, 0.6826, 0.8785], ["Ta", 0.3233, 0.8596, 0.7928], ["O", 0.1411, 0.5907, 0.9136], ["Ta", 0.4947, 0.1698, 0.66], ["O", 0.1476, 0.3521, 0.7438], ["O", 0.8007, 0.1874, 0.9618], ["O", 0.45, 0.2121, 0.7994], ["O", 0.6421, 0.0819, 0.682], ["O", 0.2529, 0.4454, 0.8064], ["O", 0.8917, 0.0172, 0.6876], ["Ta", 0.2408, 0.2603, 0.7297], ["O", 0.1898, 0.1726, 0.8192], ["O", 0.651, 0.3396, 0.9615], ["O", 0.883, 0.7141, 0.8461], ["O", 0.2102, 0.961, 0.7959], ["O", 0.4952, 0.5259, 0.8521], ["N", 0.1397, 0.7166, 0.8618], ["O", 0.8669, 0.1877, 0.6372], ["O", 0.9239, 0.7978, 0.7783], ["N", 0.6751, 0.971, 0.9164], ["O", 0.6834, 0.4464, 0.8572], ["Ta", 0.0272, 0.7944, 0.8742], ["O", 0.2451, 0.5027, 0.8658], ["O", 0.0255, 0.5195, 0.9603], ["O", 0.6455, 0.2938, 0.638], ["O", 0.1922, 0.6772, 0.7937], ["O", 0.8071, 0.262, 0.7936], ["Ta", 0.5579, 0.3277, 0.7702], ["O", 0.2044, 0.1608, 0.693], ["Ta", 0.8268, 0.137, 0.674], ["Ta", 0.0513, 0.0033, 0.6761], ["O", 0.1694, 0.8119, 0.9622], ["O", 0.0744, 0.5334, 0.7427], ["O", 0.6624, 0.8883, 0.6398], ["O", 0.0343, 0.8379, 0.6859], ["O", 0.538, 0.515, 0.9633], ["Ta", 0.743, 0.6696, 0.7723], ["O", 0.3125, 0.102, 0.961], ["O", 0.3544, 0.1749, 0.64], ["O", 0.5891, 0.1976, 0.7466], ["O", 0.6909, 0.0178, 0.8348], ["N", 0.7378, 0.2816, 0.8991], ["Ta", 0.5871, 0.2937, 0.8842], ["O", 0.1888, 0.3899, 0.6378], ["O", 0.439, 0.7027, 0.6861], ["O", 0.4844, 0.8355, 0.7952], ["O", 0.6598, 0.4993, 0.8], ["Sc", 0.5001, 0.8662, 0.6586], ["Ta", 0.6844, 0.5991, 0.8382], ["Ta", 0.0958, 0.4583, 0.71], ["O", 0.4792, 0.6665, 0.906], ["Ta", 0.5035, 0.8051, 0.9324], ["O", 0.9663, 0.9777, 0.9601], ["Ta", 0.3079, 0.0817, 0.8311], ["Ta", 0.4952, 0.0286, 0.7261], ["O", 0.5802, 0.5906, 0.702], ["Ta", 0.327, 0.9846, 0.9342], ["Ta", 0.8501, 0.158, 0.8148]]}, "definitions": "The barrier for holes is the channel's valence edge less the insulator's, and that for electrons is the insulator's conduction edge less the channel's. By our own rule, the glass's valence edge passes over one filled level for every 20 anions, which in oxides usually puts it 0.2 to 0.7 eV under the highest, and with nitrogen can put it further. Its conduction edge passes over up to as many empty levels that are spread over fewer than ten atoms.", "run_times": ["r²SCAN and HSE06 on the channel's crystal (4 atoms): 11 s on 16 vCPUs (Intel Xeon).", "melt, quench and vibrations of the glass with PET-MAD, 6 runs (99 atoms): 1,465 to 2,096 s each on 4 vCPUs (AMD EPYC, Intel Xeon).", "r²SCAN relaxation of the glass in the DFT code, 6 runs (99 atoms): 204 to 441 s each on 16 vCPUs (AMD EPYC, Intel Xeon).", "levels of the glass in the DFT code, once with HSE06 and twice with dielectric-dependent PBE0, 6 runs (99 atoms): 204 to 468 s each on 16 vCPUs (AMD EPYC, Intel Xeon).", "melt and quench of the insulator on the channel with PET-MAD, 10 runs (282 atoms): 781 to 1,865 s each on 16 vCPUs (AMD EPYC, Intel Xeon).", "r²SCAN relaxation of the stack in the DFT code, 10 runs (372 atoms): 482 to 1,042 s each on 16 vCPUs (AMD EPYC, Intel Xeon)."]}